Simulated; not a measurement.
{"formula": "KLiPbF6", "space_group": "P-31c", "property": "refractive index and optical absorption", "method": {"name": "r²SCAN by independent particles, moved to HSE06's gap, without excitons, local fields, phonons or spin–orbit coupling", "program": "dft", "known_error": "In our tests on 54 crystals with direct gaps over 1.2 eV, it missed the refractive index measured below the gap by 3% on average, while Abbe numbers were about a quarter too high, and absorption near the edge was often only half the measured."}, "notes": ["If p, d or f levels of Pb form a band edge, spin–orbit coupling mixes them, which can brighten a weak or forbidden transition, though not one that parity forbids, and can shrink the spread between polarisations.", "The onsets rest on HSE06's gap, which is too narrow in such halides, and leave out excitons, which lower a real edge and so take back part of that error. In our tests on five, that gap lay from 1.5 eV under the measured edge of absorption to 0.3 above it.", "The remaining notes are on the crystal's structure and ground state.", "The gap of a halide in r²SCAN is typically 25 to 35% too narrow, by our tests."], "values": {"refractive_index_at_long_wavelengths": 1.46, "electronic_permittivity": 2.12, "refractive_index_at_589_nm": 1.47, "refractive_index_at_589_nm_by_polarisation": {"across c": 1.48, "along c": 1.45}, "birefringence_at_long_wavelengths": 0.022, "birefringence_at_589_nm": 0.024, "abbe_number": 47, "onset_of_direct_absorption_at_1_per_μm_eV": 5.81, "onset_above_band_gap_eV": 0.09, "onset_of_direct_absorption_at_10_per_μm_eV": 6.13, "direct_absorption_at_589_nm_per_μm": 0, "efficiency_of_an_ideal_solar_cell_0.5_μm_thick_by_direct_absorption_percent": 0.0}, "structure": {"cell": {"a": 5.433, "c": 11.491}, "sites": [["K", "2b", 0, 0, 0], ["Li", "2c", "1/3", "2/3", 0.25], ["Pb", "2d", "2/3", "1/3", 0.25], ["F", "12i", 0.0048, 0.3747, 0.1508]], "relaxed_in": "r²SCAN", "starting_structure": "a calculated one from the Alexandria database"}, "ground_state": {"method": "r²SCAN", "program": "dft", "energy_above_hull_meV_per_atom": 16, "magnetic_order": "none"}, "notes_on_the_results": {"notes": ["Every transition is moved up by 1.27 eV, which makes the least direct gap 5.72 eV, as in HSE06. That is also its band gap.", "The transition across r²SCAN's least direct gap, at Γ, is weak: its Kane energy 2|p|²/m is 0.24 eV, as a mean over polarisations (0.36 across c and 0.00 along c). That is summed over the 4 transitions within about 0.03 eV of the lowest. The first transition at that point whose mean Kane energy is 1 eV or more lies 0.35 eV higher.", "Some polarisation reaches 1 per μm at 5.77 eV, and at 6.01 eV all of them do, a spread of 0.24 eV. By axis, it is first reached at 5.77 eV across c and 6.01 eV along c.", "Up to 13 eV, the mean ε₂, smoothed by 0.1 eV, has peaks of 1.7 at 6.6 eV, 5.0 at 8.5 eV, 1.4 at 11.5 eV and 1.7 at 12.4 eV."]}, "run_times": {"this_property": ["HSE06 single point with band energies (18 atoms, 32 k-points, bands at 1 k-point): 19 s on 16 vCPUs (AMD EPYC).", "r²SCAN single point with independent-particle optics (18 atoms, 75 k-points, 129 bands, k·p interpolation between the k-points): 35 s on 4 vCPUs (AMD EPYC).", "r²SCAN single point with independent-particle optics (18 atoms, 75 k-points, 1 k-point for the optics, 34 empty bands): 15 s on 4 vCPUs (AMD EPYC).", "Together these used 8.4 vCPU-minutes."]}}